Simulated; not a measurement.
{"formula": "CeSeBr", "space_group": "P2_1/c", "property": "electric field gradients and quadrupole couplings", "method": {"name": "r²SCAN+rVV10", "program": "dft", "known_error": "In our tests on 74 crystals, none a known magnet or with a U, 83 quadrupole couplings lay typically 10% from the measured ones, but small ones can be far off, and in four salts with nearly degenerate d orbitals Fe's Mössbauer splittings were mostly 1.6 to 3 times too large."}, "notes": ["The gradients are for atoms at rest. Vzz is the tensor's principal value of largest size. A coupling is the size of eQVzz/h, for the isotope's tabulated quadrupole moment Q (Stone, IAEA, INDC(NDS)-0833, 2021).", "Spin–orbit coupling is left out, which can move the gradients at and beside Ce. In our tests it moved some heavy elements' by next to nothing, and Bi's in Bi₂Se₃ by over half.", "The gradients are those of the magnetic state, whose order, uneven filling of the orbitals or slight distortion can give a site a gradient or an asymmetry that the structure's symmetry forbids. Where it makes a site's atoms differ, the largest is given. An NQR line leaves out the hyperfine field of that order, which would split it.", "The remaining notes are on the crystal's structure and ground state.", "r²SCAN leaves the 4f electron of trivalent Ce at the Fermi level, which can make an insulator a metal. A partly filled 4f shell has several states in r²SCAN, and a calculation can end in one that is up to 0.1 eV per atom above the lowest.", "r²SCAN+rVV10 can choose the wrong magnetic order, or give one to a crystal that really has none."], "caution": "Some of these results are doubtful; see the notes after them.", "structure": {"cell": {"a": 7.261, "b": 7.183, "c": 7.41, "beta": 102.27}, "sites": [["Ce", "4e", 0.1877, 0.0441, 0.294], ["Se", "4e", 0.0654, 0.7462, 0.514], ["Br", "4e", 0.4482, 0.1912, 0.6457]], "relaxed_in": "r²SCAN+rVV10", "starting_structure": "a calculated one, made by putting other elements into a structure from the Materials Project or the Crystallography Open Database and relaxing it with the learned potential PET-OMat"}, "values": {"sites": {"Ce": {"Vzz_1e21_V_per_m2": null}, "Se": {"Vzz_1e21_V_per_m2": 1.41, "asymmetry": 0.66}, "Br": {"Vzz_1e21_V_per_m2": -9.84, "asymmetry": 0.85, "Vzz_axis": "at 84° to its shortest bond (to Ce)", "isotope": "79Br", "quadrupole_coupling_size_MHz": 73.5, "highest_NQR_line_MHz": 40.9}}}, "ground_state": {"method": "r²SCAN+rVV10", "program": "dft", "energy_above_hull_meV_per_atom": 12, "magnetic_order": "ferromagnetic", "kind_of_order_is_decided_in_this_method": false}, "notes_on_the_results": {"notes": ["In 10²¹ V/m², Vzz comes out as +3.52 (asymmetry 0.21) at Ce. That isn't given as a value, since the f shell may be partly filled, and this calculation can't be relied on for which of its orbitals are filled.", "By Löwdin's projections, Br's p orbital along the axis of Vzz holds 1.88 electrons, and the two across it 1.76 each on average. These counts move charge from anions to cations, so they compare only between sites with like neighbours, and to about 0.03 electron. In our tests an imbalance of under 0.2 electron followed the gradient poorly.", "Where the asymmetry is near 1, Vzz's sign and axis say little.", "The remaining notes are on the crystal's structure and ground state.", "The magnetic order is undecided, since the lowest states are too close to rank with confidence.", "Beside the open 4f shell of trivalent Ce, the gap in r²SCAN+rVV10 usually opens at the 4f levels, and one of this size was typically a third of HSE06's in our tests."]}, "run_times": {"this_property": ["r²SCAN+rVV10 single point with electric field gradients (12 atoms, 96 k-points, spin-polarised): 6.5 min on 16 vCPUs (Intel Xeon).", "r²SCAN+rVV10 single point (12 atoms, 96 k-points, spin-polarised): 8.7 min on 16 vCPUs (Intel Xeon).", "Together these used 4.1 vCPU-hours."]}}